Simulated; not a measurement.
{"material": "amorphous Y₄₀Al₃₀Hf₁₇Ta₁₃ oxide", "family": "amorphous high-κ oxides", "design": {"base": "Y", "second": "Al", "second_percent": 30, "third": "Hf", "third_percent": 17, "fourth": "Ta", "fourth_percent": 13, "nitrogen": 0}, "nominal_atomic_percent": {"Al": 11.05, "Hf": 6.26, "O": 63.17, "Ta": 4.79, "Y": 14.73}, "method": "One cell of this glass, which learned potentials quenched from the melt and DFT then relaxed. One cell's values scatter about the glass's. Springs kept the hot anions from pairing. So fast a quench leaves more disorder than a real glass has, and the composition may really crystallise or unmix. VASP then calculated the cells in r²SCAN+rVV10 at one k-point, without spin. A cell counts as relaxed if no force is over 0.15 eV/Å. A learned potential proposes how the ions follow a strain or a field, and directions in which it slides are pinned. That can leave one cell's modulus a fifth too high. The moduli are Voigt's averages, an upper bound. Neighbours are counted within 1.32 times the cation's usual distance to its three nearest anions, and their means are over the cations. The mean bond length averages each kind of bond's median. The formation energy is from the elements' crystals and molecules, whose runs had their own cutoff and k-meshes, with no correction. The electrons' responses are plain r²SCAN's. The spectrum is of independent electrons on a finer mesh, with the empty bands raised by HSE06's shift. Tauc's line is fitted where α is 30,000 to 200,000 per cm, and no gap is given where it ends well below the cells' lowest transitions. The index is at 633 nm, from ε∞ in a finite field, with that spectrum's dispersion.", "check_against_measurements": {"summary": "Against measurements on dense films and bulk glasses of oxides and oxynitrides, this method's mean error, and its root-mean-square error in a change, were: density 1% low and 5% (45 cases); Young's modulus 18% low and 21% (29 cases); index 1% high and 3% (34 cases); dielectric constant κ 3% low and 37% (76 cases); Tauc gap 13% low and 23% (31 cases, and 1 with no value). Over amorphous materials of all sorts, they were 1% high and 2% for 50 bond lengths, and 1% high and 13% for 53 coordination numbers. No formation energy or thermal conductivity was compared.", "properties": {"density": {"bar": "met", "least_change_taken_as_resolved": "12%"}, "Young's modulus": {"bar": "missed, with an error in a change of 21% (23% among films), against a bar of 11% and 64% for predicting no change", "least_change_taken_as_resolved": "26%"}, "refractive index": {"bar": "missed, with an error in a change of 4.1% among films, against a bar of 3.5% and 19% for predicting no change", "least_change_taken_as_resolved": "7%"}, "dielectric constant κ": {"bar": "missed, with an error in a change of 37% (45% among films), against a bar of 15% and 90% for predicting no change", "least_change_taken_as_resolved": "57%"}, "Tauc gap": {"bar": "missed, with an error in a change of 23%, against a bar of 9% and 39% for predicting no change", "least_change_taken_as_resolved": "26%"}, "mean bond length": {"bar": "missed, with an error in a change of 2.7% among films, against a bar of 2% and 22% for predicting no change", "least_change_taken_as_resolved": "4%"}, "mean coordination number": {"bar": "missed, with an error in a change of 13% (15% among films), against a bar of 10% and 69% for predicting no change", "least_change_taken_as_resolved": "17%"}}}, "atoms_in_the_cell": {"Al": 11, "Hf": 6, "O": 62, "Ta": 5, "Y": 14}, "density_g_per_cm3": 6.022, "youngs_modulus_gpa": 136.196, "mean_coordination": 5.833, "mean_bond_length_angstrom": 2.117, "formation_energy_ev_per_atom": -3.541, "static_dielectric_constant": 18.351, "refractive_index": 1.955, "tauc_gap_ev": 5.279, "bulk_modulus_gpa": 112.847, "shear_modulus_gpa": 52.43, "electronic_dielectric_constant": 3.718, "hse06_gap_between_levels_at_gamma_ev": 4.811, "failures": [], "structure_from_the_learned_potential": {"cubic_cell_side_angstrom": 10.774, "positions_angstrom": {"Al": [[1.505, 4.28, 3.57], [8.084, 1.256, 0.928], [8.992, 10.61, 8.972], [7.276, 5.833, 9.929], [4.46, 0.829, 7.227], [10.335, 3.862, 1.936], [7.512, 7.084, 7.095], [9.737, 6.61, 0.719], [2.397, 9.792, 3.448], [6.869, 5.889, 2.441], [9.876, 7.56, 8.849]], "Hf": [[7.366, 3.973, 7.272], [10.341, 9.098, 6.078], [0.042, 9.652, 0.359], [7.76, 2.645, 3.339], [2.104, 1.327, 5.569], [9.889, 1.744, 6.795]], "O": [[1.085, 2.492, 6.931], [1.661, 0.799, 3.583], [5.208, 7.63, 1.651], [2.185, 3.199, 4.71], [3.874, 2.158, 6.278], [5.492, 4.465, 6.671], [6.541, 5.419, 0.684], [4.975, 1.607, 8.7], [1.012, 9.046, 4.398], [9.554, 3.722, 7.406], [0.039, 6.718, 5.607], [10.351, 4.949, 0.582], [3.12, 7.46, 9.383], [7.689, 2.07, 6.857], [2.517, 5.67, 3.804], [6.476, 8.114, 6.205], [3.12, 2.142, 0.08], [6.18, 2.109, 4.424], [5.78, 10.445, 0.75], [5.175, 5.161, 2.945], [1.234, 8.686, 7.273], [6.536, 6.537, 8.486], [6.093, 9.825, 3.996], [3.509, 10.234, 4.789], [10.116, 9.245, 9.249], [3.847, 2.529, 2.626], [0.313, 0.312, 5.771], [8.01, 5.602, 6.242], [9.213, 2.603, 1.498], [4.477, 9.815, 9.248], [9.068, 0.016, 0.073], [1.95, 9.708, 10.107], [4.215, 7.494, 4.432], [7.827, 4.581, 3.292], [8.94, 9.392, 4.608], [3.179, 5.585, 1.196], [9.082, 10.545, 7.053], [1.264, 3.29, 2.051], [0.754, 0.614, 1.235], [9.901, 1.399, 8.799], [3.35, 10.696, 1.992], [2.709, 8.287, 2.39], [7.935, 0.516, 2.594], [7.283, 10.055, 8.882], [3.87, 4.55, 9.49], [3.807, 8.263, 6.908], [7.729, 4.277, 9.227], [0.271, 6.312, 8.636], [1.087, 3.905, 9.258], [7.242, 1.658, 10.19], [10.54, 4.623, 3.52], [7.069, 7.115, 3.743], [6.49, 2.426, 1.724], [9.139, 1.783, 4.645], [8.717, 6.857, 10.051], [9.05, 7.874, 7.32], [5.561, 10.528, 6.525], [9.906, 9.258, 2.074], [2.802, 0.218, 7.502], [0.375, 7.548, 0.335], [8.644, 6.762, 2.023], [2.674, 5.508, 6.713]], "Ta": [[2.324, 1.631, 1.693], [5.034, 8.938, 5.397], [6.014, 0.294, 9.713], [2.692, 9.175, 8.412], [3.859, 6.676, 2.605]], "Y": [[4.411, 3.798, 4.861], [2.832, 2.763, 8.716], [9.045, 6.171, 4.336], [5.33, 0.79, 2.737], [3.919, 9.072, 0.526], [0.589, 4.912, 7.048], [7.75, 8.855, 2.664], [2.16, 7.305, 5.453], [4.379, 6.074, 7.955], [10.28, 0.141, 3.432], [1.742, 5.824, 10.248], [4.8, 3.929, 0.882], [7.446, 0.246, 5.561], [9.735, 3.374, 9.656]]}}, "structure_relaxed_by_dft": {"cubic_cell_side_angstrom": 10.753, "positions_angstrom": {"Al": [[1.503, 4.272, 3.565], [8.045, 1.257, 0.941], [8.976, 10.587, 8.964], [7.257, 5.83, 9.909], [4.456, 0.84, 7.219], [10.307, 3.858, 1.949], [7.491, 7.072, 7.097], [9.72, 6.597, 0.72], [2.402, 9.777, 3.425], [6.854, 5.877, 2.43], [9.867, 7.544, 8.826]], "Hf": [[7.352, 3.944, 7.253], [10.321, 9.064, 6.057], [0.041, 9.631, 0.356], [7.751, 2.635, 3.348], [2.102, 1.31, 5.549], [9.875, 1.725, 6.781]], "O": [[1.081, 2.484, 6.913], [1.662, 0.799, 3.567], [5.223, 7.623, 1.648], [2.179, 3.189, 4.701], [3.864, 2.161, 6.271], [5.483, 4.463, 6.659], [6.521, 5.399, 0.68], [4.975, 1.628, 8.683], [1.031, 9.027, 4.378], [9.522, 3.7, 7.384], [0.029, 6.74, 5.598], [10.315, 4.932, 0.581], [3.133, 7.454, 9.375], [7.669, 2.034, 6.863], [2.509, 5.666, 3.797], [6.48, 8.112, 6.194], [3.105, 2.142, 0.064], [6.162, 2.114, 4.428], [5.788, 10.436, 0.751], [5.168, 5.154, 2.939], [1.227, 8.679, 7.272], [6.507, 6.559, 8.49], [6.084, 9.805, 3.989], [3.511, 10.23, 4.767], [10.096, 9.224, 9.233], [3.842, 2.537, 2.619], [0.319, 0.298, 5.749], [7.991, 5.591, 6.241], [9.197, 2.584, 1.532], [4.475, 9.817, 9.221], [9.035, 0.011, 0.09], [1.947, 9.691, 10.091], [4.202, 7.479, 4.424], [7.807, 4.572, 3.295], [8.924, 9.356, 4.593], [3.169, 5.57, 1.19], [9.078, 10.509, 7.047], [1.256, 3.287, 2.05], [0.744, 0.612, 1.236], [9.897, 1.384, 8.788], [3.35, 10.678, 1.979], [2.711, 8.271, 2.369], [7.92, 0.51, 2.613], [7.275, 10.026, 8.858], [3.859, 4.55, 9.473], [3.797, 8.251, 6.894], [7.699, 4.278, 9.199], [0.277, 6.297, 8.601], [1.068, 3.89, 9.225], [7.25, 1.678, 10.155], [10.518, 4.627, 3.529], [7.04, 7.107, 3.741], [6.494, 2.396, 1.717], [9.124, 1.775, 4.657], [8.709, 6.837, 10.025], [9.031, 7.854, 7.306], [5.544, 10.511, 6.515], [9.881, 9.216, 2.066], [2.797, 0.227, 7.489], [0.383, 7.526, 0.328], [8.607, 6.741, 2.007], [2.661, 5.49, 6.707]], "Ta": [[2.32, 1.63, 1.686], [5.024, 8.92, 5.392], [6.016, 0.308, 9.688], [2.69, 9.165, 8.399], [3.856, 6.66, 2.599]], "Y": [[4.403, 3.79, 4.845], [2.822, 2.773, 8.668], [9.012, 6.191, 4.331], [5.32, 0.784, 2.756], [3.934, 9.046, 0.513], [0.572, 4.896, 7.015], [7.712, 8.841, 2.631], [2.153, 7.294, 5.445], [4.37, 6.06, 7.939], [10.253, 0.133, 3.417], [1.74, 5.808, 10.216], [4.787, 3.912, 0.865], [7.439, 0.216, 5.563], [9.703, 3.358, 9.644]]}}, "run_times": ["melt and quench on the learned potential PET-MAD-S 1.6 (with VASP's single points, to correct its pressure), 6 runs (98 to 103 atoms): 6,567 to 7,632 s each on 4 vCPUs (AMD EPYC).", "r²SCAN+rVV10 relaxation in VASP, 6 runs (98 to 103 atoms): 430 to 811 s each on 16 vCPUs (AMD EPYC, Intel Xeon).", "r²SCAN response to a field in VASP, 4 runs (98 to 103 atoms): 870 to 2,704 s each on 16 vCPUs (AMD EPYC, Intel Xeon).", "r²SCAN+rVV10 force constants in VASP, 4 runs (98 to 103 atoms): 635 to 892 s each on 16 vCPUs (AMD EPYC).", "r²SCAN+rVV10 elastic constants in VASP, 6 runs (98 to 103 atoms): 757 to 1,042 s each on 16 vCPUs (AMD EPYC, Intel Xeon).", "HSE06 levels in VASP, 4 runs (98 to 103 atoms): 199 to 292 s each on 16 vCPUs (AMD EPYC, Intel Xeon).", "r²SCAN optical spectrum in VASP, 4 runs (98 to 103 atoms): 674 to 1,210 s each on 16 vCPUs (AMD EPYC, Intel Xeon)."]}